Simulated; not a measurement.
{"formula": "MnTiO3", "space_group": "R3c", "property": "relaxed structure and formation energy", "method": {"name": "r²SCAN+U (U = 1.7 eV on Mn and 1.4 eV on Ti)", "program": "dft", "known_error": "On oxides and halides with a U in our tests, it missed measured formation enthalpies by 0.03 eV per atom and volumes by 1% on average. Its competing phases and elements may have used one too. Put on one zero, their energies agreed within 0.13 meV per atom in nine of ten, but about one magnetic run in fifty ended in another state."}, "notes": ["A learned potential took the relaxation's first steps, and DFT finished it. No distortion of lower symmetry was looked for, except any that an order of spins or orbitals brings, so the crystal may be unstable against one.", "The hull is built from a list of measured and predicted phases of these elements, in the same method. Most of those were relaxed by a learned potential and then loosely by DFT, which in a few left the potential's cell as it was.", "The energies of the metals with a U, and of O₂, F₂ and Cl₂, each have a shift that is fitted to measured formation enthalpies.", "The measured crystal that matches it was made under high pressure, and may be only metastable at normal pressure.", "The formation energy is relative to Mn's fitted energy, Ti's fitted energy and O₂'s fitted energy.", "A real form can lie above another if it is made at high pressure or temperature. DFT can also misrank two forms, as r²SCAN puts rutile above anatase, and hcp Co above bcc.", "In our tests on oxides of divalent Mn or Ni, the gap in r²SCAN with a U was mostly too narrow, by up to 1.8 eV.", "r²SCAN+U can choose the wrong magnetic order, or give one to a crystal that really has none."], "caution": "Some of these results are doubtful; see the notes after them.", "values": {"formation_energy_eV_per_atom": -2.803, "energy_above_hull_meV_per_atom": 37, "band_gap_eV": 2.38, "gap_is_direct": false, "least_direct_gap_eV": 2.39, "density_g_per_cm3": 4.65, "volume_Å3_per_atom": 10.77, "magnetic_order": "antiferromagnetic", "kind_of_order_is_decided_in_this_method": true, "net_moment_μB_per_formula_unit": 0.0, "dimensions_of_bonding": 3, "is_polar": true, "nearest_neighbours_Å": {"Ti–O": 1.87, "Mn–O": 2.12}, "neighbours": {"Mn": "6 O (3 at 2.12 and 3 at 2.27 Å) [MnO₆ octahedron, angles 74 to 111°]", "Ti": "6 O (3 at 1.87 and 3 at 2.13 Å) [TiO₆ octahedron, uneven bonds, angles 80 to 100°]", "O": "2 Ti at 1.87 and 2.13 Å and 2 Mn at 2.12 and 2.27 Å"}, "shortest_distances_of_other_pairs_Å": {"Mn–Ti": 3.06, "Mn–Mn": 3.78, "Ti–Ti": 3.78}, "lowest_mixture_of_other_formulas": [{"formula": "MnTi2O5", "space_group": "Cmcm", "share_of_atoms": 0.533, "formation_energy_eV_per_atom": -2.997, "structure_is_by_analogy": true}, {"formula": "Mn2TiO4", "space_group": "P4_322", "share_of_atoms": 0.467, "formation_energy_eV_per_atom": -2.591, "structure_is_from": "the Materials Project"}], "energy_above_that_mixture_meV_per_atom": 5}, "measured": ["Measured at an unlisted temperature: a = 5.205 Å and c = 13.700 Å (Ko and Prewitt, Physics and Chemistry of Minerals, 1988; COD 9005866). That crystal was made under high pressure. The relaxed volume is 0.5% larger. In the measured cell, the relaxed fractional coordinates put every atom within 0.03 Å of its measured place.", "The measured magnetic order is antiferromagnetic (quoted by Deng et al., Journal of Materials Research, 2012).", "The measured ordered moment of its Mn atoms is 3.9 μB, at 2 K, by neutron diffraction (Arévalo-López and Attfield, Physical Review B, 2013).", "A real order can be non-collinear, or repeat over a longer distance than any of the few arrangements that are calculated.", "An ordered moment that is measured by neutrons includes the orbital part, and in an antiferromagnet is lowered by zero-point fluctuations of the spins, while a calculated one is the spin within a sphere.", "Measured: density 4.68 g/cm³ (LiNbO3 structure (MnTiO3-II)).", "Measured on MnTiO3 (R-3): formation enthalpy -1355.6 kJ/mol (298 K).", "Measured on TiMnO3 (R-3): volume 10.89 Å³/atom (diffraction)."], "structure": {"cell": {"a": 5.203, "c": 13.777}, "sites": [["Mn", "6a", 0, 0, 0], ["Ti", "6a", 0, 0, 0.2219], ["O", "18b", 0.0568, 0.342, 0.2851]], "relaxed_in": "r²SCAN+U (U = 1.7 eV on Mn and 1.4 eV on Ti)", "before_relaxation": {"source": "a measured one from the Crystallography Open Database", "space_group": "R3c", "cell": {"a": 5.205, "c": 13.7}, "sites": [["Mn", "6a", 0, 0, 0], ["Ti", "6a", 0, 0, 0.2238], ["O", "18b", 0.0601, 0.3427, 0.2872]]}}, "notes_on_the_results": {"notes": ["Through its 6 O, Mn shares a face with 1 Ti, edges with 3 Ti, and corners with 6 Mn (Mn–O–Mn 119°) and 3 Ti. Through its 6 O, Ti shares a face with 1 Mn, edges with 3 Mn, and corners with 3 Mn and 6 Ti (Ti–O–Ti 142°).", "The crystal lies 37 meV per atom above another structure of this formula, a measured one (COD 9007384) in space group R-3. That structure has a formation energy of −2.840 eV per atom and 10.9 Å³ per atom, and is listed with 10 atoms in its primitive cell. On its own mesh of k-points, that structure's gap is 2.7 eV in r²SCAN+U (a full calculation may find another magnetic order, and a gap that differs by about 1 eV).", "The relaxed crystal is itself among the listed phases, one from the Materials Project, and the Materials Project or the COD lists a sample in its space group.", "Occupations of the d shells' natural orbitals, out of 1 for each spin, with U = 1.7 eV on Mn and 1.4 eV on Ti: Mn, majority 0.99 × 3, 0.98 × 2 and minority 0.09 × 2, 0.04, 0.03 × 2; Ti, majority 0.29 × 2, 0.19 × 2, 0.17 and minority 0.28 × 2, 0.18, 0.16 × 2.", "The band gap is indirect, from a point near k = (0.36, 0.1, 0.26) to a point near k = (0.17, 0.06, 0.21). The least direct gap lies at a point near k = (0.22, 0.06, 0.2). Here k is in the reciprocal axes of the conventional cell."]}, "run_times": {"relaxation_and_ground_state": ["The learned potential PET-OMat, first guess at the structure, which DFT may not use (10 atoms): 7 s on 4 vCPUs (AMD EPYC).", "r²SCAN+U single point, 11 runs (spin-polarised): from 5 s (10 atoms, 108 k-points, light settings) to 29 s (10 atoms, 108 k-points) on 4 vCPUs, summing to 2.9 min.", "r²SCAN+U single point, 2 runs (spin-polarised, light settings): 14 s (20 atoms, 64 k-points) and 20 s (40 atoms, 32 k-points) on 16 vCPUs (AMD EPYC).", "r²SCAN+U relaxation (10 atoms, 108 k-points, spin-polarised, 8 steps): 18 s on 4 vCPUs (Intel Xeon Platinum 8488C).", "r²SCAN+U relaxation (10 atoms, 7×7×7 k-mesh, spin-polarised, 5 steps): 17 s on 16 vCPUs (AMD EPYC).", "r²SCAN+U single point with band energies, 3 runs (10 atoms, 7×7×7 k-mesh, spin-polarised): from 20 s (bands at 60 k-points) to 28 s (bands at 94 k-points) on 4 vCPUs, summing to 70 s.", "Together these used 32 vCPU-minutes."]}}